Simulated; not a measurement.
{"formula": "ZrAu2Zn", "space_group": "Fm-3m", "property": "Mössbauer parameters", "of": {"nucleus": "197Au"}, "method": {"name": "r²SCAN", "program": "dft", "known_error": "In our tests on ten salts, and no alloy, its splittings missed the measured ones by 0.4 mm/s on average, and by as much where they were small."}, "notes": ["The parameters are for atoms at rest. They are calculated with harder PAW data than usual. Velocities are for the γ ray of 77.3 keV.", "The line was fitted to shifts from −1.47 to +2.45 mm/s, so one outside that range may be further off.", "The values leave out spin–orbit coupling."], "values": {"sites": {"Au": {"isomer_shift_mm_per_s": null, "quadrupole_splitting_mm_per_s": 0}}}, "structure": {"cell": {"a": 6.577}, "sites": [["Zr", "4a", 0, 0, 0], ["Au", "8c", 0.25, 0.25, 0.25], ["Zn", "4b", 0.5, 0.5, 0.5]], "relaxed_in": "r²SCAN", "starting_structure": "a calculated one from the Materials Project"}, "ground_state": {"method": "r²SCAN", "program": "dft", "energy_above_hull_meV_per_atom": 0, "magnetic_order": "none"}, "notes_on_the_results": {"notes": ["At Au the isomer shift comes out as +4.80 mm/s.", "By Löwdin's projections, Au's d orbitals hold 9.62 electrons. These counts move charge from anions to cations, so they compare only between sites with like neighbours, and to about 0.03 electron.", "The isomer shift is against a source in Pt, from the density at the nucleus by a straight line that is fitted to the measured shifts of 12 sites. It misses those by nearly a fifth of their range, so the shift isn't given as a value."]}, "run_times": {"this_property": ["r²SCAN single point with electric field gradients, 2 runs (4 atoms, 800 eV cutoff): 26 s (18×18×18 k-mesh) and 41 s (24×24×24 k-mesh) on 4 vCPUs (AMD EPYC).", "r²SCAN single point (4 atoms, 14×14×14 k-mesh): 12 s on 4 vCPUs (AMD EPYC).", "Together these used 5.3 vCPU-minutes."]}}